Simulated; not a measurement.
{"formula": "CaCuScTe2Se", "space_group": "Cmcm", "property": "relaxed structure and formation energy", "method": {"name": "r²SCAN", "program": "dft", "known_error": "On compounds other than oxides and halides in our tests, it missed measured formation enthalpies by 0.06 eV per atom and volumes by 1.6% on average. Its competing phases and elements may have used any of our builds. Put on one zero, their energies agreed within 0.13 meV per atom in nine of ten, but about one magnetic run in fifty ended in another state."}, "notes": ["A learned potential took the relaxation's first steps, and DFT finished it. No distortion of lower symmetry was looked for, except any that an order of spins or orbitals brings, so the crystal may be unstable against one.", "The values with spin–orbit coupling rest on a further run, with no atom moved. All the others leave it out.", "The hull is built from a list of measured and predicted phases of these elements, in the same method. Most of those were relaxed by a learned potential and then loosely by DFT, which in a few left the potential's cell as it was.", "In our tests the cohesive energies of 22 transition metals missed by 0.4 eV per atom on average, and a compound carries its elements' errors in proportion.", "Our list of phases has no other structure of this formula, so none was compared.", "r²SCAN puts Cu's and Ag's filled d levels too high, so such a compound's gap is typically 0.6 to 1.1 eV too narrow, and can close.", "With spin–orbit coupling a gap in r²SCAN is usually too narrow, so it needn't be nearer the real one than the gap without."], "caution": "Some of these results are doubtful; see the notes after them.", "values": {"formation_energy_eV_per_atom": -1.355, "energy_above_hull_meV_per_atom": 53, "cohesive_energy_eV_per_atom": 4.2, "band_gap_eV": 0.58, "gap_is_direct": false, "least_direct_gap_eV": 0.84, "density_g_per_cm3": 5.42, "volume_Å3_per_atom": 24.67, "magnetic_order": "none", "formation_energy_with_spin_orbit_eV_per_atom": -1.348, "band_gap_with_spin_orbit_eV": 0.42, "least_direct_gap_with_spin_orbit_eV": 0.68, "dimensions_of_bonding": 3, "is_polar": false, "nearest_neighbours_Å": {"Cu–Se": 2.45, "Cu–Te": 2.59, "Sc–Se": 2.8, "Ca–Se": 3.01}, "neighbours": {"Ca": "2 Se at 3.01 Å (86° apart) and 6 Te (4 at 3.32 and 2 at 3.46 Å)", "Cu": "2 Se at 2.45 Å, 2 Te at 2.59 Å and 4 Sc at 3.32 Å [CuSe₂Te₂ tetrahedron, angles 98 to 114°]", "Sc": "2 Se at 2.80 Å, 4 Te at 2.93 Å and 4 Cu at 3.32 Å [ScSe₂Te₄ octahedron, angles 87 to 93°]", "Te": "1 Cu at 2.59 Å, 2 Sc at 2.93 Å and 3 Ca (2 at 3.32 and 1 at 3.46 Å)", "Se": "2 Cu at 2.45 Å (114° apart), 2 Sc at 2.80 Å and 2 Ca at 3.01 Å"}, "shortest_distances_of_other_pairs_Å": {"Ca–Cu": 3.55}, "lowest_mixture_of_other_formulas": [{"formula": "CaTe", "space_group": "Fm-3m", "share_of_atoms": 0.333, "formation_energy_eV_per_atom": -1.925, "structure_is_from": "the Materials Project"}, {"formula": "Sc2Se3", "space_group": "Fddd", "share_of_atoms": 0.278, "formation_energy_eV_per_atom": -1.97, "structure_is_from": "the Materials Project"}, {"formula": "Cu7Te4", "space_group": "P-3m1", "share_of_atoms": 0.229, "formation_energy_eV_per_atom": -0.081, "structure_is_from": "OQMD"}, {"formula": "Sc2Te3", "space_group": "Fddd", "share_of_atoms": 0.139, "formation_energy_eV_per_atom": -1.443, "structure_is_from": "the Materials Project"}, {"formula": "Cu", "share_of_atoms": 0.021}], "energy_above_that_mixture_meV_per_atom": 53}, "structure": {"cell": {"a": 4.108, "b": 13.896, "c": 10.37}, "sites": [["Ca", "4c", 0, 0.2659, 0.25], ["Cu", "4c", 0, 0.5212, 0.25], ["Sc", "4a", 0, 0, 0], ["Te", "8f", 0, 0.357, 0.5606], ["Se", "4c", 0, 0.9244, 0.25]], "relaxed_in": "r²SCAN", "before_relaxation": {"source": "a calculated one from the Open Quantum Materials Database", "space_group": "Cmcm", "cell": {"a": 4.106, "b": 13.917, "c": 10.349}, "sites": [["Ca", "4c", 0, 0.2642, 0.25], ["Cu", "4c", 0, 0.5224, 0.25], ["Sc", "4a", 0, 0, 0], ["Te", "8f", 0, 0.3553, 0.5588], ["Se", "4c", 0, 0.9235, 0.25]]}}, "notes_on_the_results": {"notes": ["With a gap as narrow as this crystal's, r²SCAN can put the wrong valley lowest, as it does in Ge.", "Through its 6 Te and 2 Se, Ca shares faces with 2 Ca, edges with 4 Ca, 3 Cu and 6 Sc, and corners with 4 Cu and 4 Sc. Through its 2 Te and 2 Se, Cu shares edges with 3 Ca and 4 Sc, and corners with 4 Ca and 2 Cu (Cu–Se–Cu 114°). Through its 4 Te and 2 Se, Sc shares edges with 6 Ca, 4 Cu and 2 Sc, and corners with 4 Ca and 2 Sc (Sc–Se–Sc 136°).", "The formation energy is relative to fcc Ca, fcc Cu, hcp Sc (ferromagnetic in r²SCAN, unlike the real metal; the moments lower that metal by about 40 meV per Sc atom), trigonal Te and trigonal Se.", "No moments survive from a start with parallel spins.", "The band gap is indirect, from Γ to the zone-boundary point k = (0, 1, 0). The least direct gap lies at Γ. Here k is in the reciprocal axes of the conventional cell."]}, "run_times": {"relaxation_and_ground_state": ["The learned potential PET-MAD, first guess at the structure, which DFT may not use (12 atoms): 9 s on 4 vCPUs (AMD EPYC).", "r²SCAN single point, 4 runs (12 atoms): from 17 s (48 k-points) to 39 s (192 k-points) on 4 vCPUs (AMD EPYC), summing to 1.9 min.", "r²SCAN relaxation (12 atoms, 80 k-points, 5 steps): 12 s on 16 vCPUs (AMD EPYC).", "r²SCAN single point with band energies (12 atoms, 96 k-points, bands at 99 k-points): 16 s on 16 vCPUs (AMD EPYC).", "r²SCAN single point with band energies (12 atoms, 96 k-points, bands at 8 k-points): 22 s on 4 vCPUs (AMD EPYC).", "r²SCAN+SOC single point with band energies, 2 runs (12 atoms, 48 k-points): 25 s (with a search for the band edges over many further k-points) and 32 s (bands at 10 k-points) on 16 vCPUs (AMD EPYC).", "Together these used 33 vCPU-minutes."]}}